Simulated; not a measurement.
{"formula": "CdSe", "space_group": "P6_3mc", "property": "effective masses", "method": {"name": "r²SCAN+rVV10 without spin–orbit coupling or phonons, as the bare bands' conductivity masses, averaged over each edge's carriers at 300 K", "program": "The DFT code and BoltzTraP2 26.3.1", "known_error": "In our tests against HSE06 with spin–orbit coupling, r²SCAN's mean masses were 8% off for the electrons of 12 semiconductors and 13% off for the holes of nine, which were mostly too light."}, "notes": ["A carrier's mass is the harmonic mean over directions.", "The distance to the next band is the least at one k-point, among the states within 0.1 eV of the edge.", "Spin–orbit coupling splits a degenerate valence top, and can make the holes' density-of-states mass lighter."], "caution": "The crystal's structure or ground state is in some doubt; see the notes after the results.", "structure": {"cell": {"a": 4.317, "c": 7.041}, "sites": [["Cd", "2b", "1/3", "2/3", 0], ["Se", "2b", "1/3", "2/3", 0.3759]], "relaxed_in": "r²SCAN+rVV10", "starting_structure": "a measured one from the Crystallography Open Database"}, "values": {"electron_mass_mₑ": 0.11, "electron_masses_by_direction_mₑ": {"in the ab plane": 0.11, "along c": 0.1}, "electron_density_of_states_mass_mₑ": 0.1, "effective_density_of_conduction_states_at_300_K_per_cm3": 8e+17, "conduction_bottom_at": "Γ", "distance_to_the_next_conduction_band_eV": 1.45, "hole_mass_mₑ": 1.1, "hole_masses_by_direction_mₑ": {"in the ab plane": 1.0, "along c": 1.3}, "hole_density_of_states_mass_mₑ": 1.7, "effective_density_of_valence_states_at_300_K_per_cm3": 5.5e+19, "valence_top_at": "Γ", "distance_to_the_next_valence_band_eV": 0.0}, "measured": ["The measured electron mass is 0.115 mₑ, along c (quoted by Planelles et al., arXiv:1611.00973, 2016).", "The measured electron mass is 0.12 mₑ, in the basal plane (quoted by Planelles et al., arXiv:1611.00973, 2016).", "Measured: electron mass 0.13 m_e (at Γ).", "Measured: electron mass 0.13 m_e (in the basal plane, polaron mass, B parallel to c, cyclotron resonance).", "Measured: electron mass 0.13 m_e (wurtzite, along c).", "Measured: electron mass 0.13 m_e (wurtzite, 300 K).", "Measured: hole mass 0.6 m_e.", "Measured: hole mass 0.45 m_e (hexagonal, in the basal plane, 298 K).", "Measured: hole mass 1.1 m_e (along c).", "Measured: hole mass 0.45 m_e (wurtzite, in the basal plane, A valence band).", "Measured: hole mass 1.1 m_e (hexagonal (C6v), single crystal, along c, A band).", "Measured: hole mass 1.1 m_e (wurtzite, along c, A valence band)."], "ground_state": {"method": "r²SCAN+rVV10", "program": "dft", "energy_above_hull_meV_per_atom": 0, "magnetic_order": "none"}, "notes_on_the_results": {"notes": ["Two bands meet at the valence top.", "The remaining notes are on the crystal's structure and ground state.", "At its size, the gap in r²SCAN+rVV10 is typically 20 to 40% too narrow, by our tests, and can be under half the real one."]}, "run_times": {"this_property": ["r²SCAN+rVV10 single point with band energies, 6 runs (4 atoms, 108 k-points): from 9 s (bands at 25 k-points) to 43 s (bands at 320 k-points) on 4 vCPUs, summing to 2.1 min.", "BoltzTraP2, band interpolation and Boltzmann transport (4 atoms, 5 bands, 192 irreducible k-points): 21 s on 4 vCPUs (Intel Xeon).", "Together these used 10 vCPU-minutes."]}}